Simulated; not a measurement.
{"formula": "ScZrNiIr", "space_group": "F-43m", "property": "magnetic moments under pressure", "method": {"name": "r²SCAN, from cells of slightly less and more volume with the shape and atoms relaxed, at 0 K", "program": "dft", "known_error": "In our tests of r²SCAN on three strongly magnetic metals, the net moment's fall with pressure was within 12% of the measured one in two of them, but three times too small in YFe₂, and in 29 crystals whose d ln m/d ln V was 1 or more, another meta-GGA found no magnetic order in half, and typically differed by a factor of two in the rest."}, "notes": ["The values leave out spin–orbit coupling."], "caution": "The crystal's structure or ground state is in some doubt; see the notes after the results.", "structure": {"cell": {"a": 6.444}, "sites": [["Sc", "4a", 0, 0, 0], ["Zr", "4b", 0.5, 0.5, 0.5], ["Ni", "4c", 0.25, 0.25, 0.25], ["Ir", "4d", 0.75, 0.75, 0.75]], "relaxed_in": "r²SCAN", "starting_structure": "a calculated one from the Alexandria database"}, "values": {"log_moment_slope_with_log_volume": 6.0, "hydrostatic_bulk_modulus_GPa": 158}, "ground_state": {"method": "r²SCAN", "program": "dft", "energy_above_hull_meV_per_atom": 41, "magnetic_order": "antiferromagnetic"}, "notes_on_the_results": {"notes": ["With 2% less and more volume (steps of 0.02 in ln V), and the shape and atoms relaxed, in the same magnetic order, the pressure changes by +3.28 and −3.02 GPa, which is a bulk modulus of 158 GPa.", "The integral of the spin density's size, which is 0.19 μB per atom, changes by −12.57% when squeezed and by +11.44% when stretched, so d ln m/d ln V is 6.00.", "The remaining notes are on the crystal's structure and ground state.", "Only some starts reach its moments, and DFT often gives such a metal moments that the real one lacks, so this one's may not be real."]}, "run_times": {"this_property": ["r²SCAN relaxation in a fixed cell, 5 runs (8 atoms, 864 k-points, spin-polarised): from 28 s (2 steps) to 63 s (1 step) on 16 vCPUs (Intel Xeon), summing to 3.6 min."]}}